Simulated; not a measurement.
{"formula": "MgNbAu2", "space_group": "P4/mmm", "property": "Bader charges", "method": {"name": "r²SCAN, with Bader's analysis of the density", "program": "our DFT code", "known_error": "In our tests on over 100 crystals, our DFT code's and VASP's mean charges of an element differed by 0.01 e in the median, and by about 0.3 e at most, in perchlorates, where our DFT code's match a calculation with all the electrons."}, "notes": ["A Bader charge is not an oxidation state: in a salt it's usually smaller, and in an alloy it also counts how the atoms share the space.", "Our own script averages the atoms' charges, and gives any maximum of the density on a bond between two like atoms of a non-metal or metalloid to those atoms.", "Electrons between the atoms, as in an electride, count as an atom's unless the density has a maximum there.", "The values leave out spin–orbit coupling."], "values": {"mean_charges_e": {"Mg": 1.59, "Nb": 1.11, "Au": -1.35}, "mean_basin_volumes_Å3": {"Mg": 5.7, "Nb": 14.7, "Au": 24.6}}, "structure": {"cell": {"a": 2.994, "c": 7.752}, "sites": [["Mg", "1a", 0, 0, 0], ["Nb", "1b", 0, 0, 0.5], ["Au", "2h", 0.5, 0.5, 0.2454]], "relaxed_in": "r²SCAN", "starting_structure": "a calculated one from the Alexandria database"}, "ground_state": {"method": "r²SCAN", "program": "our DFT code", "energy_above_hull_meV_per_atom": 77, "magnetic_order": "none"}, "run_times": {"this_property": ["Our DFT code, r²SCAN single point with Bader charges (4 atoms, 2,904 k-points): 20 s on 4 vCPUs (Intel Xeon)."]}}